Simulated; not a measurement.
{"formula": "CuAlO2", "space_group": "R-3m", "property": "core-level shift in X-ray photoemission", "of": {"line": "Al 2p", "reference": "aluminium, in space group 225"}, "method": {"name": "r²SCAN without spin–orbit coupling, with a core electron taken out of one atom in a supercell of 64 atoms, and the valence electrons relaxed (ΔSCF). Our own script subtracts the reference crystal's result", "program": "VASP 6.6.1, with our DFT code and pydefect 0.10.1 for a charged supercell's images", "known_error": "In our tests on 16 lines of oxides with a gap, 11 shifts were 0.4 to 1.5 eV above the measured ones, by 1.1 on average, and the others, which were Ti's and those of the narrow-gap Bi₂O₂Se, were up to 0.8 below them."}, "notes": ["The hole leaves the supercell charged. The screening part includes a correction of +0.46 eV for its periodic images, with the electrons' permittivity of 4.2 to 5.8 that our DFT code gives in r²SCAN.", "Where Al is bonded to oxygen or fluorine, as here, its line is less sure than usual. In our tests on oxides, a second code's shifts differed from VASP's by 0.3 to 0.5 eV.", "Counted from the valence band's top, as the known error's measurements of such crystals are too, a shift tells as much of that top as of the atom's charge. Counted from the Fermi level, as most spectra are, the line would lie higher by up to that top's real distance from the conduction band. The top is r²SCAN's, whose error differs between kinds of state, so a small shift between two crystals with unlike tops may be the functional's.", "A positive shift is a higher binding energy than the reference's. The initial-state part is from the level's depth in the ground state, and the screening part is positive where the hole is screened less well than in the reference. Satellites, vibrations and surfaces are left out.", "The level's depth is from the crystal's own cell, and the screening part from two runs of the supercell with the same settings, with the hole and without. There the hole's atom is a species of its own, and the others may have softer PAW files.", "The reference was calculated at its measured structure.", "The remaining notes are on the crystal's structure and ground state.", "r²SCAN puts Cu's and Ag's filled d levels too high, so such a compound's gap is typically 0.8 to 1.5 eV too narrow, and can close."], "structure": {"cell": {"a": 2.845, "c": 16.943}, "sites": [["Cu", "3a", 0, 0, 0], ["Al", "3b", 0, 0, 0.5], ["O", "6c", 0, 0, 0.1098]], "relaxed_in": "r²SCAN", "starting_structure": "a calculated one from the Materials Project"}, "values": {"binding_energy_from_the_valence_band_top_eV": 73.66, "binding_energy_shift_eV": 0.96, "initial_state_part_eV": -1.05, "screening_part_eV": 2.01, "counted_from": "the valence band's top", "reference_counted_from": "the Fermi level"}, "ground_state": {"method": "r²SCAN", "program": "our DFT code", "energy_above_hull_meV_per_atom": 0, "magnetic_order": "none"}, "run_times": {"this_property": ["Our DFT code, r²SCAN DFPT permittivity and Born charges with their ground state (4 atoms, 500 k-points, 500-point k-mesh for the density and further k-points of its own for the field's response): 12 s on 4 vCPUs (AMD EPYC).", "pydefect, image-charge correction: 2 s on 4 vCPUs (AMD EPYC).", "Its runs, timed or not, include those on its reference."]}}